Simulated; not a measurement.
{"formula": "Pb2AcUS6", "space_group": "R3", "property": "effective masses", "method": {"name": "r²SCAN+rVV10 without spin–orbit coupling or phonons, as the bare bands' conductivity masses, averaged over each edge's carriers at 300 K", "program": "The DFT code and BoltzTraP2 26.3.1"}, "notes": ["A carrier's mass is the harmonic mean over directions.", "The distance to the next band is the least at one k-point, among the states within 0.1 eV of the edge.", "The masses are averaged over magnetic domains.", "The moments are held in their order, which a real crystal may have lost at 300 K. Another order, even of nearly the same energy, can halve or double a heavy mass.", "Values are capped at 50 mₑ. A heavier mass is only rough, and the interpolation's noise can make it far too light.", "In reality an actinide's 5f bands are much changed by spin–orbit coupling and by correlation, which are left out, so the figures for any edge that is made of them are only a rough guide.", "The remaining notes are on the crystal's structure and ground state.", "A partly filled 5f shell has several states in r²SCAN, and a calculation can end in one that is up to 0.1 eV per atom above the lowest, with another gap and another ranking of the magnetic orders.", "The ground state's moments on uranium are the spins alone, without the orbital moments that spin–orbit coupling brings. The real moments on uranium, and their order, may be quite different, or they may vanish.", "r²SCAN puts the filled 5f levels of uranium too high and the empty ones too low, so the real gap may be much wider than r²SCAN's.", "With spin–orbit coupling a gap in r²SCAN+rVV10 is usually too narrow, so it needn't be nearer the real one than the gap without.", "r²SCAN+rVV10 can choose the wrong magnetic order, or give one to a crystal that really has none."], "caution": "Some of these results are doubtful; see the notes after them.", "values": {"electron_mass_mₑ": 15, "electron_masses_by_direction_mₑ": {"in the ab plane": 15, "along c": 16}, "electron_density_of_states_mass_mₑ": 9.6, "effective_density_of_conduction_states_at_300_K_per_cm3": 7.5e+20, "distance_to_the_next_conduction_band_of_its_spin_eV": 0.02, "hole_mass_mₑ": "over 50", "hole_masses_by_direction_mₑ": {"in the ab plane": "over 50", "along c": "over 50"}, "hole_density_of_states_mass_mₑ": 15, "effective_density_of_valence_states_at_300_K_per_cm3": 1.4e+21, "distance_to_the_next_valence_band_of_its_spin_eV": 0.11}, "structure": {"cell": {"a": 7.315, "c": 18.573}, "sites": [["Pb", "3a", 0, 0, 0], ["Pb", "3a", 0, 0, 0.4922], ["Ac", "3a", 0, 0, 0.2078], ["U", "3a", 0, 0, 0.6986], ["S", "9b", 0.0038, 0.3844, 0.437], ["S", "9b", 0.0568, 0.6708, 0.2749]], "relaxed_in": "r²SCAN+rVV10", "starting_structure": "a calculated one from the Alexandria database"}, "ground_state": {"method": "r²SCAN+rVV10", "program": "dft", "energy_above_hull_meV_per_atom": 95, "magnetic_order": "antiferromagnetic"}, "notes_on_the_results": {"notes": ["Holes: 130 mₑ in the ab plane and 93 along c, with a harmonic mean of 110. Their density-of-states mass, with all bands and valleys, is 14.9 mₑ. At the edge's own wavevector, the next band of its spin lies 0.29 eV lower. Among the states within 0.1 eV of the edge, that vertical distance falls to about 0.11 eV.", "The magnetic cell is twice as large as the crystal's primitive cell. That folds the bands, so the next band can be the same one, brought from another wavevector.", "The remaining notes are on the crystal's structure and ground state.", "The spins lie 7.3 Å or more apart and hardly couple, so they would be paramagnetic at all but the lowest temperatures."], "on_the_method": {"known_error": "We have no test on magnets or on bands as narrow as its electrons' and holes', whose masses depend strongly on the functional, and whose real carriers often hop as small polarons."}}, "run_times": {"this_property": ["r²SCAN+rVV10 single point with band energies, 5 runs (20 atoms, 100 k-points, spin-polarised): from 2.1 min (bands at 33 k-points) to 12 min (bands at 307 k-points) on 16 vCPUs, summing to 27 min.", "BoltzTraP2, band interpolation and Boltzmann transport (20 atoms, 28 bands, 356 irreducible k-points): 9 s on 4 vCPUs (AMD EPYC).", "Together these used 7.2 vCPU-hours."]}}